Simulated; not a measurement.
{"formula": "Si", "space_group": "Fd-3m", "property": "a dopant's or impurity's charge states, levels and formation energy", "of": {"defect": "Co on Si's site"}, "series": ["Guests on Si's site in Si (Fd-3m)", "Co on Si's site in different crystals"], "results": {"r²SCAN": {"method": {"name": "r²SCAN supercell at one k-point, searched from several starting structures in PBEsol, corrected for its size, and set against HSE06's band edges, with the energies of the states that are stable or nearly so from a larger supercell of 128 atoms at four k-points", "program": "VASP 6.6.1 for the supercells and the alignment of the band edges, and our DFT code for the host's permittivities, gap in HSE06 and competing phases, with our own scripts for the search, the relaxations and the size correction", "known_error": "As it's run here, against 45 measured levels of 3d metals on a site (19 in Si or Ge), this method was 0.21 eV off on average, or 17% of the gap (101% at worst), and mostly too high, where guessing mid-gap is 24% off. Any that it didn't find in the gap (8) count as at its edge. That missed our pass mark, since it often mistook the change from one guest to another. As it's run here, 30 levels of 3d metals were 0.19 eV from measured ones on average, or 22% of their mean depth, and mostly too high. Any that it didn't find in the gap (1) count as at its edge. The tests of the method as it's run here weren't blind: the calculation, and our rules for which values count, were refined after results on those cases had been seen, though nothing was fitted to them. With earlier builds and no larger supercell, a blind test passed our mark on 28 levels of Ti to Cu, nearly all in tetrahedral semiconductors, whose depths were 0.18 eV from measured ones on average (21% of the mean depth), though both in gaps of over 3.5 eV were 0.8 eV too high. Formation energies were checked only for 8 interstitial 3d metals in Si, and were 0.43 eV (16%) from measured ones on average, and mostly too low.", "formation_energies": "They are VASP's, all raised by 0.01 eV, which is our DFT code's difference from it on single points at a charge of 0, each with its own elements. That is because VASP's PAW files here are lighter."}, "values": {"host_band_gap_in_HSE06_eV": 1.14, "stable_charges": [1, 0, -1], "transition_levels": [{"charges": "+1/0", "above_valence_band_eV": 0.33, "below_conduction_band_eV": 0.81}, {"charges": "0/-1", "above_valence_band_eV": 0.76, "below_conduction_band_eV": 0.38}], "formation_energy_with_fermi_level_at_valence_band_top_eV": {"+1": 2.87, "0": 3.21, "-1": 3.97, "-2": 5.18}, "formation_energy_with_fermi_level_in_mid_gap_eV": 3.21, "growth_for_these_energies": {"favours_the_defect": "most", "chemical_potentials_from_elements_at_0_K_eV": {"Co": -1.23, "Si": 0.0}, "in_equilibrium_with": ["solid CoSi₂ from the Materials Project"]}, "unpaired_electrons": {"+1": 0, "0": 1, "-1": 2}, "capture_of_a_carrier": {"check_of_the_relaxation_energy": {"method": "r²SCAN in VASP, on its own structures, corrected for each cell's size", "in_the_first_supercell_at_one_k_point_eV": 0.15, "in_128_atoms_with_four_k_points_eV": 0.05, "note": "With those four the defect's level is a partly filled band, which can hide a real Jahn–Teller distortion, so that cell's value may itself be too low."}, "doubt": "In r²SCAN a larger supercell with four k-points makes the relaxation energy 67% lower. With those four the defect's level is a partly filled band, which can hide a real Jahn–Teller distortion, so that cell's value may itself be too low. Neither cell's value is known to be right. This capture's own is the first cell's, so it and the distance, Huang–Rhys factor, barrier and emission that go with it can't be trusted. The zero-phonon line doesn't depend on it.", "charge_before": -1, "captures": "hole", "zero_phonon_line_eV": 0.76, "relaxation_energy_eV": 0.15, "mean_phonon_energy_meV": 38, "huang_rhys_factor": null, "classical_barrier_to_nonradiative_capture_eV": null, "emission_peak_if_radiative_eV": null, "emission_width_at_300_K_eV": null}, "further_charges_may_be_stable": true}, "bader_charges": {"method": "Bader's partition of r²SCAN's density in our DFT code, on VASP's structures and spins, in units of e. They are usually much smaller than formal charges.", "doubt": "For this defect, or for many in silicon, our DFT code warned of the partition, or left some electrons in basins without a nucleus. So all these charges may be far off.", "by_the_cell's_charge": {"+1": {"guest": -0.54, "atom_that_it_replaces": 0.0, "nearest_neighbours": [{"element": "Si", "count": 4, "mean_charge": 0.15, "in_the_perfect_crystal": 0.0}]}, "0": {"guest": -0.5, "atom_that_it_replaces": 0.0, "nearest_neighbours": [{"element": "Si", "count": 4, "mean_charge": 0.19, "in_the_perfect_crystal": 0.0}]}, "−1": {"guest": -0.38, "atom_that_it_replaces": 0.0, "nearest_neighbours": [{"element": "Si", "count": 4, "mean_charge": 0.25, "in_the_perfect_crystal": 0.0}]}}}, "second_code": {"method": "Our DFT code repeated the stable states in r²SCAN as single points on VASP's structures and spins, with its own PAW files and its own energies of the elements. It then searched each for a lower electronic state, with the spin free and the atoms held. The structures, the band edges, any change in a larger supercell and any hydrogen-like estimate are taken from the first calculation, so those aren't checked.", "levels_above_valence_band": {"(+1/0)": {"VASP_eV": 0.33, "dft_eV": 0.32, "difference_as_percent_of_the_gap": -1.5}, "(0/−1)": {"VASP_eV": 0.76, "dft_eV": 0.75, "difference_as_percent_of_the_gap": -1.3}}, "formation_energy_from_the_elements_in_mid_gap": {"VASP_eV": 1.97, "dft_eV": 1.97, "difference_as_percent": 0.4}, "search_by_charge": {"+1": "It found no state more than 0.05 eV lower.", "0": "It found no state more than 0.05 eV lower.", "−1": "It found no state more than 0.05 eV lower."}}, "g0w0": {"method": "Our DFT code ran G₀W₀ from r²SCAN, without spin–orbit coupling, on the host's own cell, with a k-mesh of 5×5×5, and on the defect's closed shells, with the supercell's 54 sites and one k-point. A closed shell's quasiparticle gives the level with the atoms held, and our own code corrects that for the cell's size, taking its charge as a point. VASP's energy of the relaxation that follows is added where an electron leaves, and subtracted where one arrives. A level that takes several electrons at once is the mean of its steps. These levels weren't converged in the cell's size or checked against measurements, and a d or f level can depend strongly on the functional from which G₀W₀ starts.", "host's_gap_eV": 1.29, "levels": {"(+1/0)": {"r²SCAN's_level_as_percent_of_HSE06's_gap": 29, "G₀W₀'s_level_above_its_valence_band_eV": 0.47, "as_percent_of_its_gap": 37, "steps": [{"from_charge": 1, "to_charge": 0, "G₀W₀'s_level_with_the_atoms_held_eV": 0.41, "r²SCAN's_relaxation_energy_eV": 0.16, "change_in_a_larger_supercell_eV": 0.22}]}}}}, "HSE06": {"method": {"name": "HSE06 supercell at one k-point, with the atoms relaxed from where r²SCAN left them after a search in PBEsol, and corrected for its size, with r²SCAN's changes of energy in a larger supercell of 128 atoms at four k-points", "program": "Our DFT code, after the semilocal runs in VASP 6.6.1, with our own scripts for the search, the relaxations and the size correction", "known_error": "As it's run here, against 45 measured levels of 3d metals on a site (19 in Si or Ge), this method was 0.18 eV off on average, or 16% of the gap (101% at worst), where guessing mid-gap is 24% off. Any that it didn't find in the gap (7) count as at its edge. That missed our pass mark, since it often mistook the change from one guest to another. As it's run here, 30 levels of 3d metals were 0.18 eV from measured ones on average, or 21% of their mean depth. Any that it didn't find in the gap (5) count as at its edge. The tests of the method as it's run here weren't blind: the calculation, and our rules for which values count, were refined after results on those cases had been seen, though nothing was fitted to them."}, "values": {"host_band_gap_eV": 1.14, "stable_charges": [1, 0, -1, -2], "transition_levels": [{"charges": "+1/0", "above_valence_band_eV": 0.13, "below_conduction_band_eV": 1.01}, {"charges": "0/-1", "above_valence_band_eV": 0.56, "below_conduction_band_eV": 0.58}, {"charges": "-1/-2", "above_valence_band_eV": 0.99, "below_conduction_band_eV": 0.15}], "capture_of_a_carrier": {"check_of_the_relaxation_energy": {"method": "r²SCAN in VASP, on its own structures, corrected for each cell's size", "in_the_first_supercell_at_one_k_point_eV": 0.17, "in_128_atoms_with_four_k_points_eV": 0.12, "note": "With those four the defect's level is a partly filled band, which can hide a real Jahn–Teller distortion, so that cell's value may itself be too low."}, "charge_before": 0, "captures": "electron", "zero_phonon_line_eV": 0.58, "relaxation_energy_eV": 0.15, "mean_phonon_energy_meV": 37, "huang_rhys_factor": 4.1, "classical_barrier_to_nonradiative_capture_eV": 0.29, "emission_peak_if_radiative_eV": 0.43, "emission_width_at_300_K_eV": 0.23}}}, "DD-RSH-CAM": {"method": {"name": "DD-RSH-CAM supercell at one k-point, with the atoms relaxed from where r²SCAN left them after a search in PBEsol, and also from where the other hybrid did, and corrected for its size, with r²SCAN's changes of energy in a larger supercell of 128 atoms at four k-points", "program": "Our DFT code, after the semilocal runs in VASP 6.6.1, with our own scripts for the search, the relaxations and the size correction", "known_error": "As it's run here, against 42 measured levels of 3d metals on a site (19 in Si or Ge), this method was 0.23 eV off on average, or 19% of the gap (89% at worst), where guessing mid-gap is 24% off. Any that it didn't find in the gap (7) count as at its edge. That missed our pass mark, since it often mistook the change from one guest to another. It gave no value for 3 more. As it's run here, 27 levels of 3d metals were 0.44 eV from measured ones on average, or 51% of their mean depth. We count that as a miss. Any that it didn't find in the gap (7) count as at its edge. It gave no value for 3 more, which may be the harder ones. The tests of the method as it's run here weren't blind: the calculation, and our rules for which values count, were refined after results on those cases had been seen, though nothing was fitted to them."}, "values": {"host_band_gap_eV": 1.09, "stable_charges": null, "transition_levels": [{"charges": "+1/0", "above_valence_band_eV": null, "below_conduction_band_eV": null}, {"charges": "0/-1", "above_valence_band_eV": 0.55, "below_conduction_band_eV": 0.54}, {"charges": "-1/-2", "above_valence_band_eV": 0.92, "below_conduction_band_eV": 0.17}], "capture_of_a_carrier": {"check_of_the_relaxation_energy": {"method": "r²SCAN in VASP, on its own structures, corrected for each cell's size", "in_the_first_supercell_at_one_k_point_eV": 0.15, "in_128_atoms_with_four_k_points_eV": 0.05, "note": "With those four the defect's level is a partly filled band, which can hide a real Jahn–Teller distortion, so that cell's value may itself be too low."}, "doubt": "In r²SCAN a larger supercell with four k-points makes the relaxation energy 67% lower. With those four the defect's level is a partly filled band, which can hide a real Jahn–Teller distortion, so that cell's value may itself be too low. Neither cell's value is known to be right. This capture's own is the first cell's, so it and the distance, Huang–Rhys factor, barrier and emission that go with it can't be trusted. The zero-phonon line doesn't depend on it.", "charge_before": -1, "captures": "hole", "zero_phonon_line_eV": 0.55, "relaxation_energy_eV": 0.12, "mean_phonon_energy_meV": 42, "huang_rhys_factor": null, "classical_barrier_to_nonradiative_capture_eV": null, "emission_peak_if_radiative_eV": null, "emission_width_at_300_K_eV": null}}}}, "agreement": "The functionals r²SCAN and HSE06 agree that this defect can turn positive (a donor level) or negative (an acceptor level), but not on its charges: in r²SCAN it is stable at a charge of +1, 0 and −1; in HSE06 at +1, 0, −1 and −2. A level counts here however deep it is, and needn't dope the crystal. Further charges may be stable in r²SCAN. The defect has no settled list of charges in DD-RSH-CAM. Of the levels that can be compared, (0/−1) differs most: r²SCAN, HSE06 and DD-RSH-CAM put it 67%, 49% and 50% of the way up their gaps, and differ by 18% of the gap. Levels that aren't settled in DD-RSH-CAM are left out of this comparison, and may differ more. These results aren't independent: the hybrids start from r²SCAN's structures and spins, or from each other's, and try no other charge, and r²SCAN takes HSE06's band edges. At a charge of +1 their spins differ, with a net moment of 0 μB in r²SCAN, 0 μB in HSE06 and 2 μB in DD-RSH-CAM.", "formation_energy_from_the_elements_in_mid_gap": {"about": "The guest comes from its element at 0 K, and any atom that it replaces returns to its own, so no compound limits their chemical potentials. The Fermi level is in the middle of HSE06's gap, and each method has its own lowest charge there. The elements have r²SCAN's structures and magnetic orders in each method, but for weak moments and moves worth under 0.05 eV, and any change that r²SCAN found in a larger supercell is added in each. Unless it's noted otherwise, the r²SCAN and rev-vdW-DF2 values are VASP's, shifted by our DFT code's difference from it on single points in r²SCAN. The HSE06 value comes from the same code and supercells as its levels, with no dispersion forces. The rev-vdW-DF2 value comes from single points in VASP on r²SCAN's structures and spins, at each charge within 0.5 eV of the lowest in r²SCAN. HSE06's and rev-vdW-DF2's formation energies haven't been checked against measurements. The charge in mid-gap is 0 in r²SCAN, −1 in HSE06, 0 in rev-vdW-DF2. HSE06's value rests on elemental Co, and a hybrid is poorly suited to a magnetic metal.", "r²SCAN": {"program": "VASP, shifted towards our DFT code", "charge": 0, "energy_eV": 1.97}, "HSE06": {"program": "our DFT code", "charge": -1, "energy_eV": 2.1, "by_charge_with_fermi_level_at_valence_band_top_eV": {"+1": 1.97, "0": 2.1, "−1": 2.67, "−2": 3.65}}, "rev-vdW-DF2": {"program": "VASP, shifted towards our DFT code", "charge": 0, "energy_eV": 1.69}, "agreement": {"on_the_sign": "they agree", "spread_eV": 0.41, "spread_as_percent_of_the_mean_size": 21}}, "explaining_quantities": {"about": "These are for the first supercell, and the charges that came out stable, except those whose energy is only an estimate. Each functional relaxes from the last one's structure, and stops once it's predicted to gain under 8 meV more (16 in r²SCAN, after its first step), so distances may be a few hundredths of an Å off its own minimum, or still the last one's. One k-point can split bonds that should be equal, by as much as 6% for a soft centre in a narrow gap, and so a splitting of that size doesn't show a real distortion. A guest's move off its site may be false too. Orbitals are Kohn–Sham ones at the supercell's one k-point, which misses the band edges, and count from that functional's own valence-band top with no correction for the cell's charge, so they aren't transition levels. The nearest atoms needn't all be bonded.", "host_band_edges_on_r²SCAN's_structure_with_the_mean_potentials_aligned": {"r²SCAN": {"valence_band_top_eV": 0.0, "conduction_band_bottom_eV": 0.79}, "HSE06": {"valence_band_top_eV": -0.26, "conduction_band_bottom_eV": 0.88}}, "host_static_permittivity_in_r²SCAN_principal_values": [11.7, 11.7, 11.7], "r²SCAN": {"moments_and_shares": "within VASP's atomic spheres", "nearest_atoms_of_the_replaced_atom_Å": {"Si": [2.35, 2.35, 2.36, 2.36]}, "by_charge": {"+1": {"nearest_atoms_Å": {"Si": [2.27, 2.27, 2.28, 2.28]}, "guest_off_its_site_Å": 0.09, "largest_move_of_a_host_atom_Å": 0.15, "the_cell's_moment_μB": 0, "highest_filled_orbital": {"eV": -0.37, "percent_on_the_guest": 12}, "lowest_empty_orbital": {"eV": 0.22, "percent_on_the_guest": 57}}, "0": {"nearest_atoms_Å": {"Si": [2.24, 2.25, 2.26, 2.26]}, "guest_off_its_site_Å": 0.05, "largest_move_of_a_host_atom_Å": 0.15, "the_cell's_moment_μB": 1, "moment_on_the_guest_μB": 0.77, "highest_filled_orbital": {"eV": -0.17, "percent_on_the_guest": 39}, "lowest_empty_orbital": {"eV": 0.53, "percent_on_the_guest": 46}}, "-1": {"nearest_atoms_Å": {"Si": [2.24, 2.24, 2.26, 2.26]}, "guest_off_its_site_Å": 0.01, "largest_move_of_a_host_atom_Å": 0.15, "the_cell's_moment_μB": 2, "moment_on_the_guest_μB": 1.3, "highest_filled_orbital": {"eV": 0.24, "percent_on_the_guest": 38}, "lowest_empty_orbital": {"eV": 0.92, "percent_on_the_guest": 39}}}}, "HSE06": {"moments_and_shares": "Hirshfeld's and Voronoi's, in our DFT code", "nearest_atoms_of_the_replaced_atom_Å": {"Si": [2.35, 2.35, 2.36, 2.36]}, "by_charge": {"+1": {"nearest_atoms_Å": {"Si": [2.37, 2.37, 2.38, 2.39]}, "guest_off_its_site_Å": 0.05, "largest_move_of_a_host_atom_Å": 0.04, "the_cell's_moment_μB": 0, "moment_on_the_guest_μB": 1.52, "highest_filled_orbital": {"eV": -0.38, "percent_on_the_guest": 6}, "lowest_empty_orbital": {"eV": 0.32, "percent_on_the_guest": 17}}, "0": {"nearest_atoms_Å": {"Si": [2.34, 2.34, 2.35, 2.35]}, "guest_off_its_site_Å": 0.0, "largest_move_of_a_host_atom_Å": 0.1, "the_cell's_moment_μB": 1, "moment_on_the_guest_μB": 1.75, "highest_filled_orbital": {"eV": -0.23, "percent_on_the_guest": 16}, "lowest_empty_orbital": {"eV": 0.73, "percent_on_the_guest": 18}}, "-1": {"nearest_atoms_Å": {"Si": [2.31, 2.31, 2.31, 2.32]}, "guest_off_its_site_Å": 0.01, "largest_move_of_a_host_atom_Å": 0.11, "the_cell's_moment_μB": 2, "moment_on_the_guest_μB": 1.95, "highest_filled_orbital": {"eV": 0.14, "percent_on_the_guest": 17}, "lowest_empty_orbital": {"eV": 1.15, "percent_on_the_guest": 18}}, "-2": {"nearest_atoms_Å": {"Si": [2.29, 2.29, 2.3, 2.3]}, "guest_off_its_site_Å": 0.05, "largest_move_of_a_host_atom_Å": 0.09, "the_cell's_moment_μB": 3, "moment_on_the_guest_μB": 2.21, "highest_filled_orbital": {"eV": 0.57, "percent_on_the_guest": 16}, "lowest_empty_orbital": {"eV": 1.65, "percent_on_the_guest": 0}}}}, "DD-RSH-CAM": {"moments_and_shares": "Hirshfeld's and Voronoi's, in our DFT code", "nearest_atoms_of_the_replaced_atom_Å": {"Si": [2.35, 2.35, 2.36, 2.36]}, "by_charge": {"+1": {"is_settled": false, "nearest_atoms_Å": {"Si": [2.41, 2.44, 2.52, 2.52]}, "guest_off_its_site_Å": 0.03, "largest_move_of_a_host_atom_Å": 0.18, "the_cell's_moment_μB": 2, "moment_on_the_guest_μB": 2.52, "highest_filled_orbital": {"eV": -0.29, "percent_on_the_guest": 14}, "lowest_empty_orbital": {"eV": 0.31, "percent_on_the_guest": 8}}, "0": {"is_settled": false, "nearest_atoms_Å": {"Si": [2.41, 2.43, 2.46, 2.46]}, "guest_off_its_site_Å": 0.01, "largest_move_of_a_host_atom_Å": 0.12, "the_cell's_moment_μB": 1, "moment_on_the_guest_μB": 2.41, "highest_filled_orbital": {"eV": -0.16, "percent_on_the_guest": 6}, "lowest_empty_orbital": {"eV": 0.67, "percent_on_the_guest": 15}}, "-1": {"is_settled": false, "nearest_atoms_Å": {"Si": [2.37, 2.38, 2.41, 2.42]}, "guest_off_its_site_Å": 0.01, "largest_move_of_a_host_atom_Å": 0.09, "the_cell's_moment_μB": 2, "moment_on_the_guest_μB": 2.57, "highest_filled_orbital": {"eV": 0.16, "percent_on_the_guest": 15}, "lowest_empty_orbital": {"eV": 1.05, "percent_on_the_guest": 13}}, "-2": {"is_settled": false, "nearest_atoms_Å": {"Si": [2.37, 2.37, 2.37, 2.37]}, "guest_off_its_site_Å": 0.02, "largest_move_of_a_host_atom_Å": 0.05, "the_cell's_moment_μB": 3, "moment_on_the_guest_μB": 2.72, "highest_filled_orbital": {"eV": 0.51, "percent_on_the_guest": 13}, "lowest_empty_orbital": {"eV": 1.56, "percent_on_the_guest": 0}}}}}, "structure": {"host": {"relaxed_in": "r²SCAN", "relaxed_by": "our DFT code", "origin_choice": 2, "cell": {"a": 5.444}, "sites": [["Si", "8a", 0.125, 0.125, 0.125]], "starting_structure": "a measured one from the Crystallography Open Database"}, "defect_in_r²SCAN": {"supercell_vectors_Å": [[8.167, -8.167, 0.0], [8.167, 0.0, 8.167], [0.0, -8.167, 8.167]], "the_16_nearest_atoms_from_the_guest_by_charge_Å": {"+1": [["Si", -1.27, -1.27, -1.38], ["Si", 1.28, 1.28, -1.37], ["Si", 1.36, -1.34, 1.24], ["Si", -1.34, 1.35, 1.24], ["Si", -0.01, -2.72, 2.63], ["Si", -2.72, -0.01, 2.63], ["Si", 0.03, 2.73, 2.63], ["Si", 2.74, 0.03, 2.63], ["Si", -2.7, -2.7, -0.09], ["Si", 2.71, 2.71, -0.09], ["Si", -2.72, 2.74, -0.12], ["Si", 2.74, -2.72, -0.12], ["Si", -2.7, 0.04, -2.79], ["Si", 0.04, -2.7, -2.79], ["Si", -0.02, 2.7, -2.79], ["Si", 2.7, -0.02, -2.79]], "0": [["Si", -1.35, -1.35, -1.18], ["Si", 1.35, 1.34, -1.21], ["Si", -1.31, 1.28, 1.32], ["Si", 1.29, -1.31, 1.32], ["Si", -0.01, -2.71, -2.64], ["Si", 0.01, 2.71, -2.65], ["Si", -2.71, -0.01, -2.64], ["Si", 2.71, 0.01, -2.65], ["Si", 2.71, -2.72, 0.01], ["Si", -2.72, 2.71, 0.01], ["Si", 0.0, 2.7, 2.73], ["Si", 2.7, 0.0, 2.73], ["Si", -0.01, -2.72, 2.74], ["Si", -2.72, -0.01, 2.74], ["Si", 2.74, 2.73, 0.04], ["Si", -2.75, -2.75, 0.05]], "-1": [["Si", -1.26, 1.26, 1.37], ["Si", 1.27, -1.25, 1.37], ["Si", 1.31, 1.3, -1.3], ["Si", -1.31, -1.3, -1.31], ["Si", 2.68, -2.66, 0.01], ["Si", -2.67, 2.68, 0.01], ["Si", -2.7, -2.7, -0.03], ["Si", -0.02, -2.7, -2.71], ["Si", 0.03, 2.71, -2.7], ["Si", -2.7, -0.02, -2.71], ["Si", 2.71, 0.03, -2.71], ["Si", 2.71, 2.71, -0.04], ["Si", 0.01, -2.7, 2.73], ["Si", -2.71, 0.01, 2.73], ["Si", 0.01, 2.71, 2.73], ["Si", 2.72, 0.01, 2.73]]}}}, "notes": {"on all the methods": ["Charges from +1 to −3 were calculated, in a supercell of 54 atoms whose images lie 11.5 Å apart. There, at one mean-value k-point, away from Γ, VASP relaxed 42 defect structures with PBEsol, and then, with r²SCAN, the best at each charge that the defect held. A relaxation stops, often at its first step in the second functional, once it is predicted to gain under 4 meV more in the first or 8 meV in the second (16 after its first step), and that gain is counted. One that runs out of steps may have up to 50 meV left. The size correction (after Kumagai and Oba) uses a static permittivity of 11.7. Of the structures in PBEsol, 16 began from random distortions, at charges of +1, 0, −1 and −2. Where PBEsol left other forms near the best there, the lowest few were relaxed in r²SCAN too. That stage found no clearly lower state that is counted. At the end the best structure was also tried with the net moment that a hybrid had found in a first pass: 2 μB at +1, 2 μB at −1 and 3 μB at −2. Each was relaxed in r²SCAN in the first supercell and, if it was sound there, in the larger one, which decides. That lowered r²SCAN's own state by 0.19 eV at −1 and 0.31 eV at −2. At +1 it came to no usable end in r²SCAN. No such find was supplied at other charges, whose changes in the larger supercell stay as they were.", "Only the nearest neighbours are listed, so longer bonds may be left out.", "Every value leaves out spin–orbit coupling, which in r²SCAN narrows the host's gap by 0.02 eV (2%).", "The host was relaxed with its symmetry kept. On a coarser k-mesh that both codes took, VASP's gap with the supercell's PAW files differs from our DFT code's in HSE06 by +0.010 eV (+0.9%), and in DD-RSH-CAM by +0.034 eV (+3.1%).", "DD-RSH-CAM's share of exact exchange comes from the electronic permittivity in r²SCAN, and wasn't made self-consistent. Fitted to the screening in the random-phase approximation on r²SCAN's bands, its inverse range is 1.23 Å⁻¹.", "The search can still miss a lower structure. In 91 settled defects of a random sample, twelve further random starting structures at each charge that they held lowered the least energy at some Fermi level by over 0.1 eV in 11, in r²SCAN's first supercell. The median of those falls was 0.4 eV (17% of the gap), and the largest 1.9 eV. Counting unstable charges too, 27 of 424 states fell by over 0.1 eV. This record's values include no such further random structures.", "To scale any error here, 0.1 eV is 8.8% of this crystal's gap in HSE06. The tests and other runs of ours that the methods' notes cite mostly used earlier builds of the programs."], "on r²SCAN": ["At a charge of −3, HSE06's search found another spin lower, by up to 0.45 eV. That may not have been run or counted in r²SCAN, so its energy there may be too high, and a level wrong or missing.", "Aligned by the mean electrostatic potential, HSE06's valence-band top lies 0.26 eV below r²SCAN's, and its conduction-band bottom 0.09 eV above r²SCAN's, whose gap is 0.79 eV with the supercell's settings. Unless it is said below, a deep level stays put while those edges move, so its depth changes by that edge's shift.", "With r²SCAN, VASP also relaxed the states that are stable or nearly so in a larger supercell, of 128 atoms whose images lie 15.4 Å apart, and corrected them likewise. That changed their energies by −0.02 eV at +1, +0.20 eV at 0, +0.21 eV at −1 and −0.03 eV at −2. In that cell they and the perfect crystal were last relaxed with four k-points in place of one, which by itself changed their energies by up to 0.27 eV. The results include those changes, while the structures and the relaxation that follows a capture are the first cell's. Any other charge takes the change of the nearest one that was repeated. Counting from the valence-band top, the first cell alone gave (+1/0) at 0.11 eV; (0/−1) at 0.76 eV. A still larger cell might move (+1/0) and the formation energy by up to as much again, either way.", "At a charge of −1, with two unpaired electrons and 81% of the atoms' spin on one Co, it has 4 Si at 2.25 Å, where Si had 4 Si at 2.36 Å. At a charge of 0, with one unpaired electron and 79% of the atoms' spin on one Co, it has 4 Si at 2.25 Å, where Si had 4 Si at 2.36 Å. At a charge of +1, it has 4 Si at 2.27 Å, where Si had 4 Si at 2.36 Å.", "At a charge of −1 the defect can capture a hole from the valence-band top, which frees 0.76 eV. The atoms then move, by 1.6 amu^½ Å in mass-weighted distance, and give 0.15 eV to phonons. By the forces that set off that motion, the phonons' mean energy is 38 meV. Any error in HSE06's gap passes into these energies. This isn't the light of a transition within Co's own d or f shells, which wasn't calculated. In our tests of an earlier version of this method in GaN, emission peaks were 0.15 to 0.9 eV too low, or 4 to 26% of its gap. In r²SCAN a larger supercell with four k-points makes the relaxation energy 67% lower. With those four the defect's level is a partly filled band, which can hide a real Jahn–Teller distortion, so that cell's value may itself be too low. Neither cell's value is known to be right. This capture's own is the first cell's, so it and the distance, Huang–Rhys factor, barrier and emission that go with it can't be trusted. The zero-phonon line doesn't depend on it.", "Where Co has a partly filled d or f shell, its levels are less sure, since r²SCAN misplaces such a shell.", "With the Fermi level at the valence-band top, the formation energy is 7.54 eV at a charge of −3. By these runs that charge is never stable, and in a larger cell the defect may not keep it.", "The chemical potentials rest on energies at 0 K in r²SCAN, by our DFT code, of the elements, the host and any competing phases, each relaxed within its symmetry and searched for lower magnetic states in small cells. Those phases were picked from lists of known and predicted crystals by earlier calculations and learned potentials' estimates, so one may have been missed. Unmeasured cells that seem to be only the host with a little of the guest weren't counted."], "on HSE06": ["Our DFT code then relaxed the perfect cell and seven of the defect's structures in HSE06, on the same lattice. The perfect cell's atoms hardly moved. The valence-band top is the perfect cell's highest level, moved by HSE06's step from its k-point to the true top, and the gap of 1.1 eV is HSE06's by our DFT code.", "At each structure's end our DFT code searched for a lower electronic state, with the net spin free. The atoms were held in that search, so it can miss a state that is lower only once they have moved. At a charge of +1 the state that counts is that search's, with opposed moments and no net spin, and lies 0.26 eV below the state with no net spin from which the search began, which is part of its gain on relaxing. At a charge of −3 the state that counts is that search's, with two unpaired electrons, and lies 0.45 eV below the state with no net spin from which the search began, which is part of its gain on relaxing.", "With r²SCAN, VASP also relaxed the states that are stable or nearly so in a larger supercell, of 128 atoms whose images lie 15.4 Å apart, and corrected them likewise. That changed their energies by −0.02 eV at +1, +0.20 eV at 0, +0.21 eV at −1 and −0.03 eV at −2. In that cell they and the perfect crystal were last relaxed with four k-points in place of one, which by itself changed their energies by up to 0.27 eV. HSE06 wasn't run in that cell, and its energies at those charges are given the same changes. A still larger cell might move a level by up to as much again, either way. Any other charge takes the change of the nearest one that was repeated.", "As the Fermi level rises through the gap, the defect's charge goes from +1 to 0, then −1, then −2. (+1/0) lies 0.13 eV above the valence-band top and 1.01 eV below the conduction-band bottom. (0/−1) lies 0.56 eV above the valence-band top and 0.58 eV below the conduction-band bottom. (−1/−2) lies 0.99 eV above the valence-band top and 0.15 eV below the conduction-band bottom.", "Counting from the valence-band top, the study from r²SCAN's energies, in the same gap, has (+1/0) at 0.33 eV; (0/−1) at 0.76 eV.", "At a charge of −1, with two unpaired electrons and 79% of the atoms' spin on one Co, it has 4 Si at 2.31 Å, where Si had 4 Si at 2.36 Å. At a charge of 0, with one unpaired electron and 68% of the atoms' spin on one Co, it has 4 Si at 2.34 Å, where Si had 4 Si at 2.36 Å. At a charge of −2, with three unpaired electrons and 74% of the atoms' spin on one Co, it has 4 Si at 2.29 Å, where Si had 4 Si at 2.36 Å. At a charge of +1, it has 4 Si at 2.37 to 2.39 Å, where Si had 4 Si at 2.36 Å.", "The defect's own relaxation in HSE06 gained 0.27 eV at +1, 0.12 eV at 0, 0.09 eV at −1, 0.09 eV at −2 and 0.46 eV at −3.", "At a charge of 0 the defect can capture an electron from the conduction-band bottom, which frees 0.58 eV. The atoms then move, by 1.8 amu^½ Å in mass-weighted distance, and give 0.15 eV to phonons, so the emission peaks at 0.43 eV. By the forces that set off that motion, the phonons' mean energy is 37 meV, and so the Huang–Rhys factor is 4.1. That makes the band 0.18 eV wide at half its height in the cold, and 0.23 eV at 300 K. The two states' parabolas cross 0.29 eV up, which is the classical barrier to capture without light. Any error in HSE06's gap passes into these energies. Stiff modes rule the phonons' mean energy, so the Huang–Rhys factor is a lower bound. This isn't the light of a transition within Co's own d or f shells, which wasn't calculated. This hybrid's light, as it's calculated here, wasn't checked against measurement.", "Where Co has a partly filled d or f shell, its levels are less sure, since its starting structures and spins come from semilocal functionals, and a hybrid too can misplace such a shell. That near the conduction-band bottom, and at so high a charge, (−1/−2) may not lie in the gap at all, given the error of the correction for the cell's size."], "on DD-RSH-CAM": ["Our DFT code then relaxed the perfect cell and eight of the defect's structures in DD-RSH-CAM, on the same lattice. The perfect cell's atoms hardly moved. The valence-band top is the perfect cell's highest level, moved by DD-RSH-CAM's step from its k-point to the true top, and the gap of 1.1 eV is DD-RSH-CAM's by our DFT code. DD-RSH-CAM's share of exact exchange falls from 100% at short range to 8% at long range, which is the inverse of the crystal's electronic permittivity, and is half way between at 0.4 Å.", "A carrier is widely spread in the hybrid. In so small a cell such a hole's exchange with itself and the size correction tend to make its level too deep, and it may really be shallow. The levels beside a charge of +1 aren't settled.", "At each structure's end our DFT code searched for a lower electronic state, with the net spin free. The atoms were held in that search, so it can miss a state that is lower only once they have moved. At a charge of +1 the state that counts is that search's, with two unpaired electrons, and lies 2.20 eV below the state with no net spin from which the search began, which is part of its gain on relaxing. At a charge of −1 the state that counts is that search's, with two unpaired electrons, and lies 2.35 eV below the state with no net spin from which the search began, which is part of its gain on relaxing. At a charge of −2 the state that counts is that search's, with three unpaired electrons, and lies 1.02 eV below the state with one unpaired electron from which the search began, which is part of its gain on relaxing. At a charge of −3 it found a state 1.88 eV lower, with a net moment of 2.0 μB, which isn't counted, since a carrier is in a band or a wide orbital there, which gains too much by exchange with itself in so small a cell.", "At a charge of +1 the defect was also relaxed from the structure and spin that it has in HSE06, which gave no clearly lower state that it holds tightly.", "With r²SCAN, VASP also relaxed the states that are stable or nearly so in a larger supercell, of 128 atoms whose images lie 15.4 Å apart, and corrected them likewise. That changed their energies by −0.02 eV at +1, +0.20 eV at 0, +0.21 eV at −1 and −0.03 eV at −2. In that cell they and the perfect crystal were last relaxed with four k-points in place of one, which by itself changed their energies by up to 0.27 eV. DD-RSH-CAM wasn't run in that cell, and its energies at those charges are given the same changes. A still larger cell might move a level by up to as much again, either way. Any other charge takes the change of the nearest one that was repeated.", "As the Fermi level rises through the gap, the defect's charge seems to go from +1 to 0, then −1, then −2. (+1/0) isn't settled, and came out 0.19 eV above the valence-band top and 0.90 eV below the conduction-band bottom. (0/−1) lies 0.55 eV above the valence-band top and 0.54 eV below the conduction-band bottom. (−1/−2) lies 0.92 eV above the valence-band top and 0.17 eV below the conduction-band bottom.", "Counting from the valence-band top, the study from r²SCAN's energies, in HSE06's gap of 1.1 eV, has (+1/0) at 0.33 eV; (0/−1) at 0.76 eV. That puts (+1/0) 0.81 eV and (0/−1) 0.38 eV below HSE06's conduction-band bottom.", "At a charge of −1, with two unpaired electrons and 80% of the atoms' spin on one Co, it has 4 Si at 2.37 to 2.42 Å, where Si had 4 Si at 2.36 Å. At a charge of 0, with one unpaired electron and 63% of the atoms' spin on one Co, it has 4 Si at 2.41 to 2.46 Å, where Si had 4 Si at 2.36 Å. At a charge of −2, with three unpaired electrons and 91% of the atoms' spin on one Co, it has 4 Si at 2.37 Å, where Si had 4 Si at 2.36 Å. At a charge of +1, with two unpaired electrons and 70% of the atoms' spin on one Co, it has 4 Si at 2.41 to 2.52 Å, where Si had 4 Si at 2.36 Å.", "The defect's own relaxation in DD-RSH-CAM gained 2.40 eV at +1, 0.70 eV at 0, 2.53 eV at −1, 1.40 eV at −2 and 0.26 eV at −3. At a charge of +1 a carrier has a wide orbital, which in so small a cell gains up to 0.16 eV too much by exchange with itself, so it may be bound that much less.", "At a charge of −1 the defect can capture a hole from the valence-band top, which frees 0.55 eV. The atoms then move, by 1.2 amu^½ Å in mass-weighted distance, and give 0.12 eV to phonons. By the forces that set off that motion, the phonons' mean energy is 42 meV. Any error in DD-RSH-CAM's gap passes into these energies. This isn't the light of a transition within Co's own d or f shells, which wasn't calculated. This hybrid's light, as it's calculated here, wasn't checked against measurement. In r²SCAN a larger supercell with four k-points makes the relaxation energy 67% lower. With those four the defect's level is a partly filled band, which can hide a real Jahn–Teller distortion, so that cell's value may itself be too low. Neither cell's value is known to be right. This capture's own is the first cell's, so it and the distance, Huang–Rhys factor, barrier and emission that go with it can't be trusted. The zero-phonon line doesn't depend on it.", "Where Co has a partly filled d or f shell, its levels are less sure, since its starting structures and spins come from semilocal functionals, and a hybrid too can misplace such a shell. That near the conduction-band bottom, and at so high a charge, (−1/−2) may not lie in the gap at all, given the error of the correction for the cell's size."]}, "run_times": ["HSE06 single point, with a search for lower states, in our DFT code (54 atoms): 12 s on one H100.", "HSE06 relaxation, with a search for lower states, in our DFT code (54 atoms): 15 s on one H200.", "HSE06 band edges of the host in our DFT code (2 atoms): 5 s on 16 vCPUs (AMD EPYC).", "HSE06 relaxation, with a search for lower states, in our DFT code, 8 runs (54 atoms): 281 to 791 s each on 8 vCPUs (AMD EPYC, Intel Xeon).", "DD-RSH-CAM single point, with a search for lower states, in our DFT code (54 atoms): 20 s on one H100.", "DD-RSH-CAM relaxation, with a search for lower states, in our DFT code, 2 runs (54 atoms): 17 to 74 s each on one H200.", "DD-RSH-CAM band edges of the host in our DFT code (2 atoms): 6 s on 16 vCPUs (AMD EPYC).", "DD-RSH-CAM relaxation, with a search for lower states, in our DFT code, 7 runs (54 atoms): 622 to 1,539 s each on 8 vCPUs (AMD EPYC).", "HSE06 single point, with a search for lower states, in our DFT code (54 atoms): 531 s on 8 vCPUs (Intel Xeon).", "DD-RSH-CAM single point, with a search for lower states, in our DFT code (54 atoms): 23 s on one H200.", "HSE06 single point of a reference in our DFT code, 2 runs (2 atoms): 7 to 239 s each on 8 vCPUs (AMD EPYC).", "r²SCAN single point, with a search for lower states, in our DFT code, 4 runs (54 atoms): 39 to 59 s each on 8 vCPUs (AMD EPYC).", "r²SCAN single point of a reference in our DFT code, 2 runs (2 atoms): 3 to 28 s each on 8 vCPUs (AMD EPYC).", "G₀W₀ of the host in our DFT code (2 atoms): 4 s on 32 vCPUs (AMD EPYC).", "G₀W₀ of a doped supercell in our DFT code (54 atoms): 29 s on 16 vCPUs (AMD EPYC)."]}